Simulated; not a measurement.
{"formula": "NaCu2AuCl8", "space_group": "P2/m", "property": "magnetic ground state among collinear orders", "method": {"name": "r²SCAN+rVV10", "program": "dft", "known_error": "On insulators without a U in our tests, it told rightly whether a magnet has a net moment or is an antiferromagnet in 124 of 135, missed measured ordered moments by 0.4 μB on average, and gave an order to 9 of 22 that really have none. Its competing phases and elements may have used any of our builds. Put on one zero, their energies agreed within 0.13 meV per atom in nine of ten, but about one magnetic run in fifty ended in another state."}, "notes": ["The moments are spins alone, and a site's is that within a sphere whose radius is about 0.4 of its atom's shortest bond.", "A label such as Cl2 counts that element's sites, in the structure's order.", "The values with spin–orbit coupling rest on a further run, with no atom moved and the spins started along c. All the others leave it out.", "r²SCAN binds monovalent Cu in halides too weakly against divalent Cu and the metal, by 0.3 to 0.5 eV for each Cu atom in our tests against measurement. So it makes the real CuCl, CuBr and CuI unstable, and halides with less Cu too stable.", "Without a U, the gap in r²SCAN+rVV10 of a compound with moments on an open d shell can be several times too narrow."], "caution": "Some of these results are doubtful; see the notes after them.", "values": {"magnetic_order": "antiferromagnetic", "kind_of_order_is_decided_in_this_method": true, "net_moment_μB_per_formula_unit": 0.0, "site_moments_μB": {"Cu": [0.56, -0.56], "Cl2": [0.18, -0.18]}, "with_spin_orbit": {"sizes_of_spin_moments_μB": {"Cu": 0.56, "Cl": {"from": 0.0, "to": 0.18}}}, "without_it_on_the_same_k_points": {"sizes_of_spin_moments_μB": {"Cu": 0.56, "Cl": {"from": 0.0, "to": 0.18}}}, "list_of_orders": [{"order": "the ground state's order (spins opposed in none of the Cu–Cu pairs at 3.42 Å, all at 3.47 Å, none at 5.93 Å, half at 6.84 Å, all at 6.87 Å and all at 6.89 Å)", "energy_meV_per_magnetic_atom": -8.5}, {"order": "spins opposed in none of the Cu–Cu pairs at 3.42 Å, all at 3.47 Å, all at 5.93 Å, half at 6.84 Å, none at 6.87 Å and all at 6.89 Å", "energy_meV_per_magnetic_atom": -8.5}, {"order": "spins opposed in none of the Cu–Cu pairs at 3.42 Å, all at 3.47 Å, none at 5.93 Å, none at 6.84 Å, all at 6.87 Å and all at 6.89 Å", "energy_meV_per_magnetic_atom": -8.1}, {"order": "spins opposed in none of the Cu–Cu pairs at 3.42 Å, all at 3.47 Å, all at 5.93 Å, all at 6.84 Å, none at 6.87 Å and all at 6.89 Å", "energy_meV_per_magnetic_atom": -8.0}, {"order": "spins opposed in all of the Cu–Cu pairs at 3.42 Å, none at 3.47 Å, all at 5.93 Å, half at 6.84 Å, all at 6.87 Å and all at 6.89 Å", "energy_meV_per_magnetic_atom": -0.8}, {"order": "parallel spins", "energy_meV_per_magnetic_atom": 0}]}, "structure": {"cell": {"a": 5.934, "b": 6.879, "c": 6.839, "beta": 91.39}, "sites": [["Na", "1a", 0, 0, 0], ["Cu", "2l", 0.5, 0.2528, 0.5], ["Au", "1b", 0, 0.5, 0], ["Cl", "2m", 0.2929, 0, 0.6293], ["Cl", "2n", 0.2805, 0.5, 0.6121], ["Cl", "4o", 0.2456, 0.2733, 0.1371]], "relaxed_in": "r²SCAN+rVV10", "starting_structure": "a calculated one from the Alexandria database"}, "ground_state": {"method": "r²SCAN+rVV10", "program": "dft", "energy_above_hull_meV_per_atom": 49}, "notes_on_the_results": {"notes": ["By their coarse meshes of k-points, the list's energies can be several meV off.", "The crystal's strongest bonds, judged by their lengths, formed layers before its relaxation, and now form a three-dimensional network.", "Spins are parallel out to 3.40 Å, and opposed in all of the Cu–Cu pairs at 3.48 Å. The spins form (011) layers 2.5 Å apart, two up and two down.", "This is the lowest state found from 22 collinear starts. The list's distances and energies, per Cu, are from rougher runs with fewer k-points, on the structure relaxed from parallel spins. With the two compared states relaxed and with the full k-points, this state lies 8.9 meV per Cu below parallel spins. The list leaves out further states, from −0.6 up."]}}